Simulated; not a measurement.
{"formula": "AgMo(SO4)2", "space_group": "C2/m", "property": "magnetic ordering temperature, exchange couplings and magnons", "method": {"name": "r²SCAN+U (U = 2.7 eV on Mo) fit to collinear orders' energies, with a classical Monte Carlo", "program": "The DFT code and UppASD 6.0.2", "known_error": "On oxides and fluorides with a U it was mostly too low, and came within a quarter of the measured ordering temperature for 7 of 9 in our first test but only 1 of 11 in a second, where it gave 0.1 to 2 times the measured one, and it was far too high for a ferromagnetic iodide."}, "notes": ["These values belong to the calculated collinear order, which may well not be the real one, and another order would have others.", "The couplings are from the energies of collinear orders, with the relaxed crystal held. 17 runs were made, in cells of up to 48 atoms. The k-meshes have 16 to 32 points.", "The model leaves out anisotropy, which can hold a collinear order against a small gain.", "The Curie–Weiss temperature is much rougher than an ordering temperature, and can have the wrong sign where couplings compete.", "A coupling's neighbours are the number of such pairs that an atom of its first site has, on average.", "With the same couplings, quantum spins S would have mean-field and Curie–Weiss temperatures (S + 1)/S times as large as these classical ones.", "With a U the couplings and magnons may still be too strong. Classical spins order too low, which can hide that in the temperature.", "The remaining notes are on the crystal's structure and ground state.", "The gap in r²SCAN+U may be too narrow, but a U on Mo or W can also open a gap in a crystal that is really a metal.", "r²SCAN+U can choose the wrong magnetic order, or give one to a crystal that really has none."], "caution": "Some of these results are doubtful; see the notes after them.", "structure": {"cell": {"a": 8.202, "b": 5.314, "c": 7.383, "beta": 90.06}, "sites": [["Ag", "2a", 0, 0, 0], ["Mo", "2c", 0, 0, 0.5], ["S", "4i", 0.3588, 0, 0.7225], ["O", "4i", 0.2504, 0, 0.5619], ["O", "4i", 0.2762, 0, 0.8947], ["O", "8j", 0.0334, 0.2725, 0.2914]], "relaxed_in": "r²SCAN+U (U = 2.7 eV on Mo)", "starting_structure": "a calculated one from the Alexandria database"}, "values": {"curie_temperature_K": null, "mean_field_temperature_K": null, "curie_weiss_temperature_K": -16, "model_keeps_the_order": false, "magnon_bandwidth_meV": null, "mean_spins_with_what_they_induce_μB": {"Mo": 3.0}, "chief_couplings": [{"pair": "Mo–Mo", "distance_Å": 4.89, "neighbours": 4, "J_meV": 0.14}, {"pair": "Mo–Mo", "distance_Å": 5.31, "neighbours": 2, "J_meV": -2.41}, {"pair": "Mo–Mo", "distance_Å": 7.38, "neighbours": 2, "J_meV": 0.01}, {"pair": "Mo–Mo", "distance_Å": 8.2, "neighbours": 2, "J_meV": 0.0}, {"pair": "Mo–Mo", "distance_Å": 8.85, "neighbours": 4, "J_meV": 0.01}, {"pair": "Mo–Mo", "distance_Å": 9.1, "neighbours": 4, "J_meV": 0.0}]}, "ground_state": {"method": "r²SCAN+U", "program": "dft", "energy_above_hull_meV_per_atom": 0, "magnetic_order": "ferromagnetic", "kind_of_order_is_decided_in_this_method": false}, "notes_on_the_results": {"notes": ["They are fitted to E = −Σ J e·e over pairs of unit vectors, so a positive J favours parallel spins. There are 6 couplings, out to 9.1 Å, which take in those of longer bonds. The fit has no separate term for 2 bonds within that reach. The fit misses the energies by 0.00 meV per spin, where those energies span 5.1 meV per spin. One of the orders lies 4.5 meV per spin below the calculated order.", "All of one atom's couplings add up to: Mo −4.22 meV.", "Cooled in UppASD, the model ends in a spiral or canted state, 4.5 meV per spin below this order. In that state the Mo–Mo pairs at 4.89 Å that are parallel in this order have a mean cosine of 0.00, and the Mo–Mo pairs at 5.31 Å that are parallel in this order have a mean cosine of −1.00.", "In a classical Monte Carlo (UppASD) the cooled state orders at 0.75 K, against 19 K in mean field. Since that state isn't the collinear order that was calculated, neither of its temperatures is given as a value. Many other orders have almost the same energy, and the order in which the simulated sample began may only be frozen in, so the Monte Carlo's figure is an upper bound.", "The remaining notes are on the crystal's structure and ground state.", "The crystal's relaxation began in space group P-3m1 with 12 atoms in the primitive cell, and didn't keep that symmetry.", "The magnetic order is undecided, since an order that lay near or below parallel spins in rougher runs has no final run on this structure."]}, "run_times": {"this_property": ["r²SCAN+U single point, 15 runs (48 atoms, spin-polarised): from 14 s (18 k-points) to 24 s (16 k-points) on 16 vCPUs (AMD EPYC), summing to 4.6 min.", "r²SCAN+U single point, 2 runs (24 atoms, 32 k-points, spin-polarised): 24 to 25 s each on 4 vCPUs (AMD EPYC).", "UppASD, classical Heisenberg Monte Carlo temperature scan with the model's ground state (2 spins and 18 couplings per cell, supercells of some thousands of spins): 36 s on 16 vCPUs (AMD EPYC).", "Together these used 86 vCPU-minutes."]}}